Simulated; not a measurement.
{"step": "RuO(OH)* + H* → RuO* + H2O*", "face": "Ru(10-15)", "about": "Part of a network of reactions for the thermal atomic layer deposition of Ru on itself. The slab was cut from the crystal at rev-vdW-DF2's lattice (a = 2.711, c = 4.276 Å), and is 7.2 Å thick, with its lowest 50% of atoms held. It has narrow (0001) terraces, between steps of both close-packed sorts. In rev-vdW-DF2's tests of this slab with Cl, CO and an adatom, a finer k-mesh than the energies' moved an energy of adsorption by up to 0.01 eV (0.6%), a wider cell (where the site was the same) by 0.01 eV (0.6%), and more held layers by 0.13 eV (7.0%), where the percentages are of those energies' mean size.", "method": "Plane-wave PAW DFT in our DFT code. rev-vdW-DF2 made the structures and vibrations, from starts that learned potentials proposed, and r²SCAN+rVV10, optB88-vdW and RPBE are single points on those structures. optB88-vdW is close kin to rev-vdW-DF2, so their agreement shows little, and RPBE has no dispersion, so it binds large fragments too weakly. A star marks what is adsorbed. Each fragment is alone in its cell on a clean face, where a film that grows is crowded and rough. Energies are electronic, with no zero-point energy unless they say so. The slab is Ru80, with its lowest 40 atoms held, in a cell of 1.35 nm² by 22.5 Å, with a dipole correction. Its k-mesh is 2×2 shifted for structures and 3×3 for energies, which are extrapolated from a Gaussian smearing of 0.2 eV. Each energy had a search for lower electronic states. rev-vdW-DF2's also tested for a magnet, and the other methods have spin only where it found one. Wavenumbers are with the slab held still, so by the reduced mass the stretch of a bond to one of its atoms is too low, by up to about half where that atom is much the lighter. Reactants and products are each at their lowest found, and apart, from runs that aren't among those timed here. Atoms count as bonded within 1.22 times the sum of their covalent radii plus 0.1 Å, and hollows of different stacking aren't told apart.", "search": "The learned potential PET-MAD began 36 scans and 80 guesses with the bonds half made, and refined the lowest, which it also tried at 24 other places. Another learned potential climbed from 32 copies of the lowest tops. DFT tried 4 of the lowest paths, and a lower one may exist. Moves between sites and conformers are taken to be faster than the step. One calculator jumped between all these structures, which is the likely cause of any warning on its trajectory's energy.", "known_errors": ["Against 15 barriers of small molecules on Ru, Rh, Ir and NiAl, derived from measurements (three are those of functionals that match molecular beams, one of them RPBE), the mean absolute error was 0.41 eV (46% of the mean size) in rev-vdW-DF2, 0.50 (55%) in r²SCAN+rVV10, 0.35 (39%) in optB88-vdW and 0.16 (18%) in RPBE. On average rev-vdW-DF2 put the 7 from the gas 0.56 eV (77%) too low, the 5 splittings on the surface 0.29 eV (31%) too low and the 3 recombinations 0.28 eV (22%) too high. In rev-vdW-DF2, 29 differences between them of over 0.2 eV (0.87 on average) were 58% off, and 86% had the right sign. So rev-vdW-DF2 missed our pass mark (0.2 eV and 25%, with differences under 50% off and 85% right in sign). RPBE met it. Trends between faces are barely tested. No measured case had a halogen, a precursor or a large ligand, or was on Mo or a silicide.", "In all 26 whole reactions that were checked against tabulated enthalpies (of metal halides, carbonyls and RuO₄), all four methods put the way from the gaseous precursor to the film too far uphill, by a mean 1.6 to 1.9 eV a molecule (47% to 57% of the mean size). Their spread doesn't show this error, and how it's shared among the steps is unknown.", "A random 162 steps were searched again on PET-MAD alone, about three times as hard and from another seed. In rev-vdW-DF2 its top was over 0.1 eV lower (about 14% of a typical barrier) in 24, and that much higher in 11. Only 10 of the lower ones were converged saddles that lead to the products, and those were at most 0.5 eV lower.", "As a test of the program alone, VASP made r²SCAN+rVV10 single points on the same structures for 1099 steps of smaller fragments without spin. Its barriers differed from our DFT code's by a mean 0.004 eV (0.6% of their mean size), and by at most 0.03."], "outcome": "The top is a saddle that was converged on DFT's forces, with a negative curvature along its mode. DFT relaxations from its two sides gave the structures before and after it. Those could stop at 0.05 eV/Å, so either may be a shelf and no true minimum.", "top_above_the_reactants_eV": {"rev-vdW-DF2": 1.49, "r²SCAN+rVV10": 1.66, "optB88-vdW": 1.5, "RPBE": 1.55, "range": "0.17 eV, 11% of their mean size (0.17 eV without RPBE)"}, "reaction_energy_eV": {"rev-vdW-DF2": 0.37, "r²SCAN+rVV10": 0.43, "optB88-vdW": 0.38, "RPBE": 0.23, "range": "0.20 eV, 57% of their mean size (0.06 eV without RPBE)", "signs": "agree"}, "rates": {"about": "By transition-state theory, at kT/h over the highest in free energy of the top and the two sides, with no tunnelling, diffusion or count of equivalent paths. Where two fragments meet, a constant is per site, and is to be multiplied by both coverages. The adsorbate's atoms vibrate harmonically on a rigid slab, with imaginary modes and those under 50 cm⁻¹ raised to that, which understates the entropy of what is loosely bound.", "°C": [200, 300, 400], "forward": {"rev-vdW-DF2_zero_point_change_to_the_top_eV": -0.1, "rev-vdW-DF2_prefactor_over_the_top_at_300_°C_per_s": "1.5e+13", "log10_rate_constant_per_s": {"rev-vdW-DF2": [-1.7, 1.0, 2.9], "r²SCAN+rVV10": [-3.5, -0.5, 1.6], "optB88-vdW": [-1.8, 0.9, 2.8], "RPBE": [-2.3, 0.4, 2.4], "range": [1.8, 1.5, 1.3], "range_without_RPBE": [1.8, 1.5, 1.3]}}, "backward": {"rev-vdW-DF2_zero_point_change_to_the_top_eV": -0.22, "rev-vdW-DF2_prefactor_over_the_top_at_300_°C_per_s": "1.2e+12", "log10_rate_constant_per_s": {"rev-vdW-DF2": [2.5, 4.2, 5.4], "r²SCAN+rVV10": [1.3, 3.2, 4.6], "optB88-vdW": [2.5, 4.2, 5.4], "RPBE": [0.3, 2.4, 3.9], "range": [2.2, 1.8, 1.5], "range_without_RPBE": [1.2, 1.0, 0.8]}}}, "in_rev-vdW-DF2": {"apart": {"RuO(OH)*": "Ru to 5 Ru; O to 1 Ru; O to 2 Ru", "H*": "H to 2 Ru", "RuO*": "Ru to 5 Ru; O to 2 Ru", "H2O*": "O to 1 Ru"}, "along_the_path": {"before": {"eV_against_the_top_on_the_structures_mesh": -1.33, "parting_Ru1–O2_Å": 2.04, "forming_O2–H5_Å": 4.81, "bonded": "Ru to 5 Ru; O to 1 Ru; O to 2 Ru; H to 2 Ru"}, "top": {"eV_against_the_top_on_the_structures_mesh": 0.0, "parting_Ru1–O2_Å": 2.49, "forming_O2–H5_Å": 1.43, "bonded": "Ru to 5 Ru; O to 1 Ru; O to 2 Ru; H to 1 Ru"}, "after": {"eV_against_the_top_on_the_structures_mesh": -0.82, "parting_Ru1–O2_Å": 3.33, "forming_O2–H5_Å": 0.99, "bonded": "Ru to 5 Ru; O to 1 Ru; O to 2 Ru"}}, "at_the_top": {"bonds_to_the_slab_Å": {"Ru1–Ru(s)": [2.46, 2.53, 2.54, 2.56, 2.66], "O2–Ru(s)": [2.24], "O4–Ru(s)": [2.04, 2.07], "H5–Ru(s)": [1.9]}, "own_bonds_Å": {"O2–H3": 0.98, "Ru1–O4": 2.02}, "bader_charge_e": -0.83, "bader_charges_e": {"Ru1": 0.39, "O2": -1.05, "H3": 0.54, "O4": -0.86, "H5": 0.16}, "work_function_eV": {"clean": 4.87, "with_it": 4.87}, "d_band_centre_of_the_bonded_atoms_when_clean_eV": -1.47, "largest_move_of_a_slab_atom_Å": 0.2, "wavenumbers_cm-1": "1218i 119 143 158 174 213 273 309 319 433 559 592 640 858 3551", "structure_Å": "Ru1 0.00 0.00 0.53; O2 -0.76 -2.31 1.07; H3 -1.09 -2.69 1.91; O4 1.76 0.24 1.48; H5 0.06 -3.17 0.27; Ru(s) 0.08 -1.30 -1.56; Ru(s) -0.26 1.51 -1.49; Ru(s) -2.37 -0.13 -0.68; Ru(s) 2.30 -0.95 -0.10; Ru(s) 1.86 1.61 -0.06; Ru(s) -2.02 -2.81 -0.71; Ru(s) 0.34 -3.93 -1.45"}}, "run_times": ["a search for a fragment's poses with the learned potential PET-MAD (84 atoms): 497 s on 16 vCPUs (AMD EPYC).", "a search for a step's saddles with the learned potential PET-MAD (85 atoms): 4,427 s on 16 vCPUs (Intel Xeon).", "rev-vdW-DF2 search for a saddle and its ends in our DFT code, with the learned potential PET-MAD choosing the steps, 2 runs (85 atoms): 1,452 to 1,614 s each on 16 vCPUs (AMD EPYC, Intel Xeon).", "rev-vdW-DF2 relaxation of a slab in our DFT code (80 atoms): 45 s on 16 vCPUs (AMD EPYC).", "rev-vdW-DF2 single point on a slab in our DFT code, with a search for lower electronic states, 3 runs (80 to 85 atoms): 29 to 600 s each on 16 vCPUs (AMD EPYC).", "r²SCAN+rVV10 single point on a slab in our DFT code, with a search for lower electronic states, 2 runs (80 to 85 atoms): 156 to 206 s each on 16 vCPUs (AMD EPYC).", "optB88-vdW single point on a slab in our DFT code, with a search for lower electronic states, 2 runs (80 to 85 atoms): 54 to 76 s each on 16 vCPUs (AMD EPYC).", "RPBE single point on a slab in our DFT code, with a search for lower electronic states, 2 runs (80 to 85 atoms): 37 to 139 s each on 16 vCPUs (AMD EPYC, Intel Xeon).", "searches for saddles and their ends with a learned potential, and not DFT (85 atoms): 34 s on one shared H100.", "rev-vdW-DF2 force constants of an adsorbate by finite differences in our DFT code (85 atoms): 707 s on 16 vCPUs (AMD EPYC)."]}